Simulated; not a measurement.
{"formula": "NiIrSn2", "space_group": "P-3m1", "property": "electric field gradients and quadrupole couplings", "method": {"name": "r²SCAN", "program": "our DFT code", "known_error": "These runs use's own PAW data, which differ from the ground state's."}, "notes": ["The gradients are for atoms at rest. Vzz is the tensor's principal value of largest size. A coupling is the size of eQVzz/h, for the isotope's tabulated quadrupole moment Q (Stone, IAEA, INDC(NDS)-0833, 2021).", "Spin–orbit coupling is left out, which can move the gradients at and beside Ir and Sn. In our tests it moved some heavy elements' by next to nothing, and Bi's in Bi₂Se₃ by over half."], "caution": "Some of these results are doubtful; see the notes after them.", "structure": {"cell": {"a": 3.993, "c": 5.304}, "sites": [["Ni", "1a", 0, 0, 0], ["Ir", "1b", 0, 0, 0.5], ["Sn", "2d", "1/3", "2/3", 0.2414]], "relaxed_in": "r²SCAN", "starting_structure": "a calculated one, made by putting other elements into a structure from the Materials Project or the Crystallography Open Database and relaxing it with the learned potential PET-OMat"}, "values": {"sites": {"Ni": {"Vzz_1e21_V_per_m2": -5.18, "asymmetry": 0.0, "isotope": "61Ni", "quadrupole_coupling_size_MHz": 20.3, "highest_NQR_line_MHz": 10.2}, "Ir": {"Vzz_1e21_V_per_m2": -28.6, "asymmetry": 0.0, "Vzz_axis": "along c (towards a neighbouring Ni)", "isotope": "191Ir", "quadrupole_coupling_size_MHz": 565, "highest_NQR_line_MHz": 282}, "Sn": {"Vzz_1e21_V_per_m2": 8.65, "asymmetry": 0.0}}}, "ground_state": {"method": "r²SCAN", "program": "our DFT code", "energy_above_hull_meV_per_atom": 15, "magnetic_order": "none"}, "notes_on_the_results": {"notes": ["By Löwdin's projections in our DFT code, Ir's d orbitals hold 8.25 electrons, and dxy + dx²−y² − (dxz + dyz)/2 − dz² is +0.13, with z along the axis of Vzz. These counts move charge from anions to cations, so they compare only between sites with like neighbours, and to about 0.03 electron. A positive imbalance makes Vzz more positive, but uneven p orbitals, which aren't counted, often outweigh it.", "The gradient at Ir is less sure than the known error says.", "The gradient at Ni is less sure than the known error says. In our repeats of gradients over 0.3 × 10²¹ V/m² that passed our other checks, our DFT code's and VASP's sizes differed by over a quarter at 17 of 48 sites of Ni, against 4% of the sites of most other elements.", "At Ni and Sn, a coarser mesh of k-points may change the gradient by up to a quarter, or by 0.04 × 10²¹ V/m² where it is small.", "The remaining notes are on the crystal's structure and ground state.", "The crystal lies 15 meV per atom above another structure of this formula, one built by analogy with a form of NiIrGe₂, in space group Pnnm."]}, "run_times": {"this_property": ["Our DFT code, r²SCAN single point with electric field gradients (4 atoms, 16,128 k-points): 2.2 min on 4 vCPUs (Intel Xeon).", "Our DFT code, r²SCAN single point with electric field gradients on a coarser k-mesh as a check (4 atoms, 6,174 k-points): 30 s on 4 vCPUs (Intel Xeon).", "Our DFT code, r²SCAN single point (4 atoms, 3,757 k-points): 34 s on 4 vCPUs (AMD EPYC).", "Together these used 13 vCPU-minutes."]}}